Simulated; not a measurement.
{"formula": "Sm4GaSbS9", "space_group": "Aea2", "property": "relaxed structure and ground state", "method": {"name": "r²SCANh", "program": "our DFT code", "in_general": "The crystal is relaxed with density functional theory in our DFT code, a plane-wave PAW code, using r²SCANh, a hybrid of r²SCAN with a tenth of exact exchange, with spin. DFT starts from a learned potential's guess (PET-MAD or PET-OMat) where that lies near the starting structure, and from the starting structure too where the guess goes far. A few collinear magnetic orders are tried wherever a moment survives, and the relaxation keeps the starting symmetry unless such an order lowers it. All this is at 0 K, for perfectly ordered crystals, without zero-point energy, spin–orbit coupling, a Hubbard U or long-range dispersion forces. Here r²SCAN relaxes each crystal first and searches its magnetic orders. r²SCANh then relaxes it again on a coarser k-mesh, and its energy is corrected to the usual mesh by the change that r²SCAN shows between the two. That leaves an error of about 2 meV per atom in an insulator, and up to 20 in a metal. Where both functionals give a crystal no moments and a gap of over 0.15 eV, and r²SCAN shows that the coarser mesh displaces its structure, that is corrected in the same way.", "caveats": ["Sm's empty 4f level may really lie below the conduction band, and narrow the gap.", "Holding 4f in the core can leave false steps in formation energy against La and Lu, which keep it in the valence. We haven't measured them in r²SCANh. A frozen 4f shell overstates the lanthanides' contraction. In our r²SCAN tests against measured cells, insulators' volumes were typically 2% too large with Pr or Nd and 1 to 2% too small with Dy to Tm, against 0.5% too large with Y, La or Lu.", "Our PAW files hold the 4f electrons of Sm in the core, as those of a trivalent ion, so its 4f moments and levels are left out unless a method treats that shell by name."]}, "notes": ["Sm is calculated as trivalent, with its 4f electrons held in the core, so their moment and levels are left out. Its PAW file is pslibrary's, regenerated by Quantum ESPRESSO 7.5's atomic code with an added f projector that was set by agreement with VASP."], "values": {"volume_Å3_per_atom": 22.98, "density_g_per_cm3": 5.21, "band_gap_eV": 3.15, "least_direct_gap_eV": 3.18, "magnetic_order_without_4f_moments": "none"}, "structure": {"cell": {"a": 13.681, "b": 14.076, "c": 14.322}, "sites": [["Sm", "8b", 0.0999, 0.1726, 0], ["Sm", "8b", 0.1043, 0.1107, 0.4498], ["Sm", "8b", 0.1835, 0.1664, 0.7179], ["Sm", "8b", 0.1865, 0.3912, 0.4904], ["Ga", "8b", 0.0918, 0.3955, 0.227], ["Sb", "8b", 0.1135, 0.422, 0.7637], ["S", "4a", 0, 0, 0.007], ["S", "4a", 0, 0, 0.6378], ["S", "8b", 0.0079, 0.1921, 0.8202], ["S", "8b", 0.0694, 0.2533, 0.575], ["S", "8b", 0.0804, 0.0922, 0.2532], ["S", "8b", 0.1, 0.4097, 0.9337], ["S", "8b", 0.1881, 0.303, 0.1327], ["S", "8b", 0.1988, 0.4861, 0.3131], ["S", "8b", 0.2455, 0.2333, 0.3855], ["S", "8b", 0.2474, 0.0583, 0.0702]], "relaxed_in": "r²SCANh", "starting_structure": "a measured one from the Crystallography Open Database", "before_relaxation": {"space_group": "Aea2", "cell": {"a": 13.64, "b": 13.983, "c": 14.166}, "sites": [["Sm", "8b", 0.101, 0.1722, 0], ["Sm", "8b", 0.1038, 0.1119, 0.4441], ["Sm", "8b", 0.1811, 0.1655, 0.7157], ["Sm", "8b", 0.1855, 0.391, 0.4881], ["Ga", "8b", 0.0925, 0.395, 0.2263], ["Sb", "8b", 0.1131, 0.421, 0.7585], ["S", "4a", 0, 0, 0.0058], ["S", "4a", 0, 0, 0.6374], ["S", "8b", 0.0054, 0.195, 0.8206], ["S", "8b", 0.068, 0.2527, 0.5737], ["S", "8b", 0.0819, 0.0933, 0.2454], ["S", "8b", 0.0998, 0.4109, 0.9306], ["S", "8b", 0.1901, 0.3033, 0.1315], ["S", "8b", 0.1982, 0.4878, 0.3125], ["S", "8b", 0.2464, 0.2344, 0.3826], ["S", "8b", 0.2498, 0.0571, 0.0682]]}}, "measured": ["Measured at an unlisted temperature: a = 13.640 Å, b = 13.983 Å and c = 14.166 Å (Chen et al., Journal of the American Chemical Society, 2011; COD 4105840). The relaxed volume is 2.1% larger. In the measured cell, the relaxed fractional coordinates put every atom within 0.09 Å of its measured place."], "notes_on_the_results": {"notes": ["Relaxed Sm₄GaSbS₉: space group Aea2, 60 atoms in the primitive cell, 22.98 Å³ per atom, 5.21 g/cm³", "Neighbours: Sm1 has 7 S (6 at 2.76 to 2.91 and 1 at 3.47 Å) [1 more S at 3.81 Å]. Sm2 has 7 S (6 at 2.73 to 2.85 and 1 at 3.42 Å) [2 more S at 3.68 to 3.76 Å]. Sm3 has 8 S (6 at 2.75 to 2.89 and 2 at 3.43 to 3.62 Å). Sm4 has 7 S at 2.74 to 3.04 Å [1 more S at 3.79 Å]. Ga has 4 S at 2.27 to 2.32 Å [GaS₄ tetrahedron, angles 105 to 112°]. Sb has 4 S at 2.44 to 2.81 Å [SbS₄, all to one side, with angles of 81 to 161°]. S1 has 4 Sm (2 at 2.79 and 2 at 2.99 Å). S2 has 2 Ga at 2.32 Å (113° apart) and 4 Sm (2 at 3.42 and 2 at 3.62 Å). S3 has 1 Ga at 2.27 Å and 2 Sm at 2.84 and 2.88 Å. S4, S9 and S10 have 4 Sm at 2.73 to 2.85 Å. S5 has 2 Sb at 2.44 and 2.67 Å and 2 Sm at 2.85 and 3.43 Å. S6 has 1 Sb at 2.45 Å and 4 Sm (3 at 2.82 to 3.04 and 1 at 3.47 Å). S7 has 1 Ga at 2.29 Å and 3 Sm (1 at 2.88, 1 at 2.91 and 1 at 2.94 Å). S8 has 1 Ga at 2.30 Å, 1 Sb at 2.81 Å and 2 Sm at 2.88 and 2.89 Å. The shortest Sm–Sb distance is 3.76 Å, Sb–Sb 3.80 Å, Sm–Ga 3.87 Å and Ga–Ga 3.87 Å.", "Formation energy: −1.859 eV per atom, from rhombohedral Sm (space group R-3m), α-Ga (space group Cmce), rhombohedral Sb (space group R-3m) and orthorhombic S₈ (space group Fddd).", "Holding 4f in the core can leave false steps in formation energy against La and Lu, which keep it in the valence. We haven't measured them in r²SCANh. A frozen 4f shell overstates the lanthanides' contraction. In our r²SCAN tests against measured cells, insulators' volumes were typically 2% too large with Pr or Nd and 1 to 2% too small with Dy to Tm, against 0.5% too large with Y, La or Lu. Sm's empty 4f level may really lie below the conduction band, and narrow the gap.", "Magnetism: no moments. Sm's 4f moment is left out, since its 4f electrons are held in the core.", "r²SCAN had relaxed the crystal to 23.04 Å³ per atom.", "Band gap (r²SCANh): 3.15 eV, indirect, from a point near k = (0.33, 0, 0) to Γ. At their nearest, the two edges' k-points lie 0.15 Å⁻¹ apart. The least direct gap is 3.18 eV, at a point near k = (0.25, 0.04, 0.02). On this structure r²SCAN's gap is 2.58 eV, from a point near k = (0.33, 0, 0) to the zone-boundary point k = (0, 0, 1), and its least direct gap is 2.61 eV. Here k is in the reciprocal axes of the conventional cell."]}, "run_times": {"this_calculation": ["The learned potential PET-OMat, first guess at the structure, which DFT may not use (60 atoms): 10 s on 4 vCPUs (AMD EPYC).", "Our DFT code, r²SCAN single point, 3 runs (60 atoms): from 35 s (32 k-points) to 50 s (8 k-points, spin-polarised) on 16 vCPUs, summing to 2.2 min.", "Our DFT code, r²SCAN single point (60 atoms, 4 k-points): 21 s on 4 vCPUs (AMD EPYC).", "Our DFT code, r²SCAN relaxation (60 atoms, 8 k-points, 7 steps): 64 s on 16 vCPUs (AMD EPYC).", "Our DFT code, r²SCANh relaxation (60 atoms, 4 k-points, 5 steps): 62 min on 32 vCPUs (Intel Xeon).", "Our DFT code, r²SCAN single point with band energies, 5 runs (60 atoms, 8 k-points): from 31 s (bands at 11 k-points) to 1.7 min (bands at 19 k-points) on 16 vCPUs, summing to 5.3 min.", "Our DFT code, r²SCANh single point with band energies (60 atoms, 4 k-points, bands at 3 k-points): 11 min on 32 vCPUs (AMD EPYC).", "Together these used 41 vCPU-hours."]}}